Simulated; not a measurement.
{"formula": "TeClF3", "space_group": "P4_1", "property": "orbital make-up of the electronic states", "method": {"name": "r²SCAN+rVV10, with Löwdin's projections of the states", "program": "our DFT code", "known_error": "In our tests on 61 crystals, our DFT code and VASP agreed within 0.05 eV on a centre and 1 point on a share nine times in ten, but another choice of orbitals often changes a share by 10 to 60% of itself, and typically moves a centre by 0.1 eV, or by 0.3 for an early metal's d and 0.7 for a metal's p."}, "notes": ["Our DFT code projects the states on free atoms' orbitals, made orthogonal by Löwdin's method, and our own script averages over energy, so counts and shares are approximate.", "A shell's centre is the mean energy of the middle 80% of its filled states, over all its element's atoms, and its marks are the means around their 10% and 90% points. Its count includes its share of the bonds, so a formally empty shell has one too.", "What a shell has below the lowest energy that is counted, as in the 2s bands of N, O and F, is left out, so its count can be short.", "Energies are from the valence-band top, and states are counted down to −12 eV, or −17 for Te 5s. A shell may have gaps between its marks, so its centre is a mean and needn't be a level. Weight in a distant band can pull a mark far out, and the centre too.", "The shares of the highest filled and the lowest empty state are means over any states that are degenerate with them. Those within 0.3 eV can differ, since a flatter band nearby can outweigh that state.", "The rest of the states lies in shells that aren't named, such as most elements' outer s, or in no orbital, as between the atoms.", "These states are calculated without spin–orbit coupling, which would split Te 5p.", "The remaining notes are on the crystal's structure and ground state.", "In a crystal of molecules, the gap in r²SCAN+rVV10 was typically 35 to 45% narrower than by G₀W₀ in our tests.", "With spin–orbit coupling a gap in r²SCAN+rVV10 is usually too narrow, so it needn't be nearer the real one than the gap without."], "caution": "The crystal's structure or ground state is in some doubt; see the notes after the results.", "structure": {"cell": {"a": 5.721, "c": 13.331}, "sites": [["Te", "4a", 0.1753, 0.2822, 0], ["Cl", "4a", 0.1521, 0.6298, 0.0883], ["F", "4a", -0.0185, 0.8703, 0.6208], ["F", "4a", 0.1344, 0.6932, 0.4583], ["F", "4a", 0.24, 0.469, 0.8799]], "relaxed_in": "r²SCAN+rVV10", "starting_structure": "a calculated one from the Alexandria database"}, "values": {"filled_shells": {"Te 5s": {"electrons_per_atom": 1.6, "centre_eV": -8.45, "lower_mark_eV": -12.9, "upper_mark_eV": -1.0}, "Te 5p": {"electrons_per_atom": 1.6, "centre_eV": -4.64, "lower_mark_eV": -6.3, "upper_mark_eV": -1.2}, "Cl 3p": {"electrons_per_atom": 5.3, "centre_eV": -1.6, "lower_mark_eV": -4.3, "upper_mark_eV": -0.9}, "F 2p": {"electrons_per_atom": 5.6, "centre_eV": -3.6, "lower_mark_eV": -6.1, "upper_mark_eV": -2.1}}, "shares_within_0.3_eV_of_the_valence_band_top_percent": {"F 2p": 45, "Te 5s": 21, "Cl 3p": 20, "Te 5p": 13, "the rest": 1}, "shares_within_0.3_eV_of_the_conduction_band_bottom_percent": {"Te 5p": 66, "Cl 3p": 13, "F 2p": 10, "the rest": 11}, "shares_of_the_highest_filled_state_percent": {"F 2p": 48, "Te 5s": 22, "Cl 3p": 16, "Te 5p": 12, "the rest": 1}, "shares_of_the_lowest_empty_state_percent": {"Te 5p": 67, "Cl 3p": 12, "F 2p": 10, "the rest": 11}}, "ground_state": {"method": "r²SCAN+rVV10", "program": "our DFT code", "energy_above_hull_meV_per_atom": 50, "magnetic_order": "none"}, "notes_on_the_results": {"notes": ["The remaining notes are on the crystal's structure and ground state.", "The crystal's relaxation moved far from the starting structure."]}, "run_times": {"this_property": ["Our DFT code, r²SCAN+rVV10 single point with density of states (20 atoms, 75 k-points, 500-point k-mesh for the density of states): 81 s on 16 vCPUs (Intel Xeon)."]}}